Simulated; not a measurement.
{"formula": "Li2Se", "space_group": "Fm-3m", "property": "band gap under pressure", "method": {"name": "r²SCAN, from cells of slightly less and more volume with the shape and atoms relaxed, at 0 K", "program": "dft", "known_error": "In our tests of r²SCAN on nine mostly stiff crystals without moments, the gap's dE/d ln V was on average 1.0 eV from the measured one and its dE/dP 7 meV per GPa, though a soft crystal's error per GPa can be many times that."}, "notes": ["The remaining notes are on the crystal's structure and ground state.", "The gap in r²SCAN is typically 20 to 30% too narrow, by our tests."], "caution": "Some of these results are doubtful; see the notes after them.", "structure": {"cell": {"a": 5.985}, "sites": [["Li", "8c", 0.25, 0.25, 0.25], ["Se", "4a", 0, 0, 0]], "relaxed_in": "r²SCAN", "starting_structure": "a measured one from the Crystallography Open Database"}, "values": {"gap_slope_with_pressure_meV_per_GPa": -20.6, "gap_slope_with_log_volume_eV": 0.73, "least_direct_gap_slope_with_log_volume_eV": -4.6, "hydrostatic_bulk_modulus_GPa": 35.3}, "ground_state": {"method": "r²SCAN", "program": "dft", "energy_above_hull_meV_per_atom": 0, "band_gap_eV": 3.48, "magnetic_order": "none"}, "notes_on_the_results": {"notes": ["With 2% less and more volume (steps of 0.02 in ln V), and the shape and atoms relaxed, the pressure changes by +0.73 and −0.68 GPa, which is a bulk modulus of 35.3 GPa.", "The r²SCAN gap changes by −15 meV when squeezed and by +14 meV when stretched, so dE/d ln V is 0.73 eV and dE/dP is −20.6 meV per GPa.", "The least direct gap changes by +93 meV when squeezed and by −91 meV when stretched, so its dE/d ln V is −4.60 eV and its dE/dP is 130.2 meV per GPa.", "A slope of under 1 eV in the volume is within the method's error, so even its sign is unsure.", "The remaining notes are on the crystal's structure and ground state.", "Learned potentials relaxed some other structures of this formula and put them higher, and DFT didn't calculate them, so one may still be lower."]}, "run_times": {"this_property": ["r²SCAN relaxation in a fixed cell, 3 runs (3 atoms, 9×9×9 k-mesh, 1 step): 6 s each on 4 vCPUs (AMD EPYC), summing to 18 s.", "r²SCAN single point with band energies, 3 runs (3 atoms, 6×6×6 k-mesh, bands at 33 k-points): 4 to 5 s each on 4 vCPUs (AMD EPYC), summing to 14 s.", "Together these used 2.1 vCPU-minutes."]}}